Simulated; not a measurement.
{"formula": "ZnS", "space_group": "P6_3mc", "property": "relaxed structure and formation energy", "method": {"name": "r²SCAN", "program": "dft", "known_error": "On compounds other than oxides and halides in our tests, it missed measured formation enthalpies by 0.06 eV per atom and volumes by 1.6% on average. Its competing phases and elements may have used one too. Put on one zero, their energies agreed within 0.13 meV per atom in nine of ten, but about one magnetic run in fifty ended in another state."}, "notes": ["A learned potential took the relaxation's first steps, and DFT finished it. No distortion of lower symmetry was looked for, except any that an order of spins or orbitals brings, so the crystal may be unstable against one.", "The hull is built from a list of measured and predicted phases of these elements, in the same method. Most of those were relaxed by a learned potential and then loosely by DFT, which in a few left the potential's cell as it was.", "A label such as Zn1 counts that element's sites, in the structure's order.", "The formation energy is relative to hcp Zn and orthorhombic S₈.", "The gap in r²SCAN is typically 20 to 30% too narrow, by our tests."], "structure": {"cell": {"a": 3.809, "c": 12.466}, "sites": [["Zn", "2a", 0, 0, 0], ["Zn", "2b", "1/3", "2/3", 0.2499], ["S", "2a", 0, 0, 0.1871], ["S", "2b", "1/3", "2/3", 0.4375]], "relaxed_in": "r²SCAN", "before_relaxation": {"source": "a measured one from the Crystallography Open Database", "space_group": "P6_3mc", "cell": {"a": 3.823, "c": 12.52}, "sites": [["Zn", "2a", 0, 0, 0], ["Zn", "2b", "1/3", "2/3", 0.25], ["S", "2a", 0, 0, 0.1875], ["S", "2b", "1/3", "2/3", 0.4375]]}}, "values": {"formation_energy_eV_per_atom": -0.981, "energy_above_hull_meV_per_atom": 0, "cohesive_energy_eV_per_atom": 3.19, "band_gap_eV": 2.74, "gap_is_direct": true, "least_direct_gap_eV": 2.74, "density_g_per_cm3": 4.13, "volume_Å3_per_atom": 19.58, "magnetic_order": "none", "dimensions_of_bonding": 3, "is_polar": true, "nearest_neighbours_Å": {"Zn–S": 2.33}, "neighbours": {"Zn1": "4 S at 2.33 Å [ZnS₄ tetrahedron]", "Zn2": "4 S (3 at 2.33 and 1 at 2.34 Å) [ZnS₄ tetrahedron]", "S1": "4 Zn at 2.33 Å", "S2": "4 Zn (3 at 2.33 and 1 at 2.34 Å)"}, "shortest_distances_of_other_pairs_Å": {"Zn–Zn": 3.81}, "lowest_mixture_of_other_formulas": [{"formula": "ZnS2", "space_group": "Pa-3", "share_of_atoms": 0.75, "formation_energy_eV_per_atom": -0.51, "structure_is_from": "the Materials Project"}, {"formula": "Zn", "share_of_atoms": 0.25}], "energy_above_that_mixture_meV_per_atom": -598}, "measured": ["Measured at an unlisted temperature: a = 3.823 Å and c = 12.520 Å (Chao and Gault, The Canadian Mineralogist 36, 775, 1998; COD 9013305). The relaxed volume is 1.2% smaller. In the measured cell, the relaxed fractional coordinates put every atom within 0.01 Å of its measured place.", "Measured: band gap 3.85 eV (4H).", "Measured on ZnS (phase not stated): cohesive energy 3.16 eV per atom.", "Measured on ZnS (phase not stated): cohesive energy 615.51 kJ/mol (atomisation enthalpy at 298 K).", "Measured on ZnS (phase not stated): cohesive energy 3.18 eV per atom (bulk 3D crystal).", "Measured on ZnS (phase not stated): density 4.1 g/cm³ (Ag-activated, small amount).", "Measured on ZnS (wurtzite, P63mc): density 4.1 g/cm³ (300 K).", "Measured on ZnS (wurtzite, P63mc): density 4.09 g/cm³ (natural mineral).", "Measured on ZnS (phase not stated): formation enthalpy -48.5 kcal/mol (298 K).", "Measured on ZnS (phase not stated): formation enthalpy -205.98 kJ/mol (298.15 K).", "Measured on ZnS (zinc blende, F-43m): formation enthalpy -203 kJ/mol (298 K).", "Measured: volume 19.81 Å³/atom (4-layer polytype, diffraction)."], "notes_on_the_results": {"notes": ["Through its 4 S, each Zn shares corners with 12 Zn (Zn–S–Zn 109 to 110°).", "Another structure of this formula, a measured one (COD 9000107) in space group F-43m, lies 1 meV per atom below the crystal, which counts as a tie, and has nearly the same volume.", "The relaxed crystal is itself among the listed phases, and the Materials Project or the COD lists a sample in its space group.", "No moments survive from a start with parallel spins.", "The band gap is direct, at Γ."]}, "run_times": {"relaxation_and_ground_state": ["r²SCAN single point, 2 runs (8 atoms): 9 s (300 k-points) and 10 s (72 k-points, spin-polarised) on 4 vCPUs (AMD EPYC).", "r²SCAN relaxation (8 atoms, 72 k-points, 4 steps): 9 s on 4 vCPUs (AMD EPYC).", "r²SCAN single point with band energies, 2 runs (8 atoms, 72 k-points): 6 s (bands at 3 k-points) and 11 s (bands at 63 k-points) on 4 vCPUs (AMD EPYC).", "Together these used 3.0 vCPU-minutes."]}}